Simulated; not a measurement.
{"series": "The ions of Ru(O)X4, in the gas", "what_changes": "the ligand X", "about": "These values are gathered from the members' own records, and the series may have further members that aren't given here. A pair of members is compared in the methods that have both. The methods disagree on it if two put it in opposite orders, each by more than any stated margin, and it's otherwise too close to tell if one is within that margin. Signs are counted likewise. A percentage is null where the mean size is within the margin. Agreement between methods doesn't show that they're right.", "quantities": [{"quantity": "the vertical ionisation energy, in eV", "methods_and_checks": ["Single points in PySCF, in a triple-zeta basis with diffuse functions (quadruple zeta for CCSD(T)), on ωB97X-D3(BJ) structures, with a shared spin–orbit shift and, unless the value is vertical, zero-point energy. A member may never have been made. The check that follows covers only the members that are marked as within it. On 24 measured vertical ionisation energies of transition metals' compounds (d⁰ and d¹⁰ halides and oxides, metallocenes and two carbonyls), ωB97M-V is off by a mean of 0.22 eV (2.3%), which passes the limit of 5% that was set beforehand, as do its trends."], "members": [{"member": "RuOF4 (X = F)", "note": "ωB97M-V is 0.36 eV from CCSD(T) for this value, so the main value is unsure. CCSD(T) is unsure, since its triples move it by 0.79 eV for this value. Its own record has more doubts.", "ωB97M-V": 12.41, "PBE0-D3(BJ)": 12.03, "r²SCAN-D4": 11.37, "B2GP-PLYP-D3(BJ)": 12.18, "CCSD(T)": 12.04}, {"member": "RuOCl4 (X = Cl)", "ωB97M-V": 10.88, "PBE0-D3(BJ)": 10.41, "r²SCAN-D4": 10.05, "B2GP-PLYP-D3(BJ)": 10.42, "CCSD(T)": 10.66}, {"member": "RuOBr4 (X = Br)", "ωB97M-V": 9.8, "PBE0-D3(BJ)": 9.34, "r²SCAN-D4": 9.07, "B2GP-PLYP-D3(BJ)": 9.41, "CCSD(T)": 9.56}], "agreement": {"margin": 0.05, "all methods": {"on_each_member's_sign": {"agree": 3, "disagree": 0}, "on_each_pair's_order": {"agree": 3, "disagree": 0}}, "PBE0-D3(BJ) against ωB97M-V": {"on_each_member's_sign": {"agree": 3, "disagree": 0}, "on_each_pair's_order": {"agree": 3, "disagree": 0}, "mean_difference": -0.437, "mean_absolute_difference_as_percent_of_the_mean_size": 4.0, "mean_absolute_difference_in_changes_between_members_as_percent_of_their_mean_size": 3.4}, "r²SCAN-D4 against ωB97M-V": {"on_each_member's_sign": {"agree": 3, "disagree": 0}, "on_each_pair's_order": {"agree": 3, "disagree": 0}, "mean_difference": -0.867, "mean_absolute_difference_as_percent_of_the_mean_size": 7.9, "mean_absolute_difference_in_changes_between_members_as_percent_of_their_mean_size": 11.9}, "B2GP-PLYP-D3(BJ) against ωB97M-V": {"on_each_member's_sign": {"agree": 3, "disagree": 0}, "on_each_pair's_order": {"agree": 3, "disagree": 0}, "mean_difference": -0.36, "mean_absolute_difference_as_percent_of_the_mean_size": 3.3, "mean_absolute_difference_in_changes_between_members_as_percent_of_their_mean_size": 8.8}, "CCSD(T) against ωB97M-V": {"on_each_member's_sign": {"agree": 3, "disagree": 0}, "on_each_pair's_order": {"agree": 3, "disagree": 0}, "mean_difference": -0.277, "mean_absolute_difference_as_percent_of_the_mean_size": 2.5, "mean_absolute_difference_in_changes_between_members_as_percent_of_their_mean_size": 5.7}}}, {"quantity": "the adiabatic ionisation energy, in eV", "methods_and_checks": ["Single points in PySCF, in a triple-zeta basis with diffuse functions (quadruple zeta for CCSD(T)), on ωB97X-D3(BJ) structures, with a shared spin–orbit shift and, unless the value is vertical, zero-point energy. A member may never have been made. Each ion has the lowest form that any start reached. Other isomers weren't searched for, and may lie lower. The check that follows covers only the members that are marked as within it. On 23 measured adiabatic ionisation energies of transition metals' compounds (small oxides, carbonyls, Cp compounds and three monofluorides), ωB97M-V is off by a mean of 0.22 eV (2.9%), which passes the limit of 5% that was set beforehand, as do its trends."], "members": [{"member": "RuOF4 (X = F)", "note": "CCSD(T) is unsure, since its triples move it by 0.64 eV for this value. In the reference determinant of B2GP-PLYP-D3(BJ), RuOF4⁺ is a mixture of spins (⟨S²⟩ is 1.05, against 0.75 for a pure doublet), which makes B2GP-PLYP-D3(BJ) less sure.", "ωB97M-V": 12.21, "PBE0-D3(BJ)": 11.84, "r²SCAN-D4": 11.29, "B2GP-PLYP-D3(BJ)": 12.1, "CCSD(T)": 11.93}, {"member": "RuOCl4 (X = Cl)", "note": "RuOCl4⁺ has 1 new Cl–Cl contact at a bonding distance (1.98 Å). So this value isn't comparable with an intact ion's. In r²SCAN-D4 and B2GP-PLYP-D3(BJ) the adiabatic ionisation energy is above the vertical one, by up to 0.31 eV in electronic energy, which a method's own lowest structures and states couldn't give. These are single points on ωB97X-D3(BJ)'s, so at least one of the two values is poor there.", "ωB97M-V": 10.09, "PBE0-D3(BJ)": 10.13, "r²SCAN-D4": 10.31, "B2GP-PLYP-D3(BJ)": 10.69, "CCSD(T)": 10.41}, {"member": "RuOBr4 (X = Br)", "note": "RuOBr4⁺ has 1 new Br–Br contact at a bonding distance (2.27 Å). So this value isn't comparable with an intact ion's. In r²SCAN-D4 and B2GP-PLYP-D3(BJ) the adiabatic ionisation energy is above the vertical one, by up to 0.38 eV in electronic energy, which a method's own lowest structures and states couldn't give. These are single points on ωB97X-D3(BJ)'s, so at least one of the two values is poor there.", "ωB97M-V": 9.26, "PBE0-D3(BJ)": 9.24, "r²SCAN-D4": 9.39, "B2GP-PLYP-D3(BJ)": 9.79, "CCSD(T)": 9.5}], "agreement": {"margin": 0.05, "all methods": {"on_each_member's_sign": {"agree": 3, "disagree": 0}, "on_each_pair's_order": {"agree": 3, "disagree": 0}}, "PBE0-D3(BJ) against ωB97M-V": {"on_each_member's_sign": {"agree": 3, "disagree": 0}, "on_each_pair's_order": {"agree": 3, "disagree": 0}, "mean_difference": -0.117, "mean_absolute_difference_as_percent_of_the_mean_size": 1.4, "mean_absolute_difference_in_changes_between_members_as_percent_of_their_mean_size": 13.9}, "r²SCAN-D4 against ωB97M-V": {"on_each_member's_sign": {"agree": 3, "disagree": 0}, "on_each_pair's_order": {"agree": 3, "disagree": 0}, "mean_difference": -0.19, "mean_absolute_difference_as_percent_of_the_mean_size": 4.0, "mean_absolute_difference_in_changes_between_members_as_percent_of_their_mean_size": 38.6}, "B2GP-PLYP-D3(BJ) against ωB97M-V": {"on_each_member's_sign": {"agree": 3, "disagree": 0}, "on_each_pair's_order": {"agree": 3, "disagree": 0}, "mean_difference": 0.34, "mean_absolute_difference_as_percent_of_the_mean_size": 3.9, "mean_absolute_difference_in_changes_between_members_as_percent_of_their_mean_size": 24.1}, "CCSD(T) against ωB97M-V": {"on_each_member's_sign": {"agree": 3, "disagree": 0}, "on_each_pair's_order": {"agree": 3, "disagree": 0}, "mean_difference": 0.0933, "mean_absolute_difference_as_percent_of_the_mean_size": 2.7, "mean_absolute_difference_in_changes_between_members_as_percent_of_their_mean_size": 20.3}}}, {"quantity": "the adiabatic electron affinity, in eV", "methods_and_checks": ["Single points in PySCF, in a triple-zeta basis with diffuse functions (quadruple zeta for CCSD(T)), on ωB97X-D3(BJ) structures, with a shared spin–orbit shift and, unless the value is vertical, zero-point energy. A member may never have been made. Each ion has the lowest form that any start reached. Other isomers weren't searched for, and may lie lower. The check that follows covers only the members that are marked as within it. On 36 measured adiabatic electron affinities of transition metals' compounds (mostly oxides and carbonyls, with only two halides), ωB97M-V is off by a mean of 0.20 eV (9.8%), which passes the limit of 12% that was set beforehand, as do its trends."], "members": [{"member": "RuOF4 (X = F)", "note": "The methods disagree on the spin of RuOF4⁻: the quartet is lower in PBE0-D3(BJ) and r²SCAN-D4, by up to 0.13 eV. The relaxed RuOF4⁻ is taken as the doublet in every method.", "ωB97M-V": 4.51, "PBE0-D3(BJ)": 4.29, "r²SCAN-D4": 3.94, "B2GP-PLYP-D3(BJ)": 4.16, "CCSD(T)": 4.35}, {"member": "RuOCl4 (X = Cl)", "ωB97M-V": 4.71, "PBE0-D3(BJ)": 4.48, "r²SCAN-D4": 4.27, "B2GP-PLYP-D3(BJ)": 4.23, "CCSD(T)": 4.44}, {"member": "RuOBr4 (X = Br)", "ωB97M-V": 4.54, "PBE0-D3(BJ)": 4.3, "r²SCAN-D4": 4.12, "B2GP-PLYP-D3(BJ)": 3.99, "CCSD(T)": 4.25}], "agreement": {"margin": 0.05, "all methods": {"on_each_member's_sign": {"agree": 3, "disagree": 0}, "on_each_pair's_order": {"agree": 2, "disagree": 1}}, "PBE0-D3(BJ) against ωB97M-V": {"on_each_member's_sign": {"agree": 3, "disagree": 0}, "on_each_pair's_order": {"agree": 2, "disagree": 0, "too_close_to_tell": 1}, "mean_difference": -0.23, "mean_absolute_difference_as_percent_of_the_mean_size": 5.0, "mean_absolute_difference_in_changes_between_members_as_percent_of_their_mean_size": 10.0}, "r²SCAN-D4 against ωB97M-V": {"on_each_member's_sign": {"agree": 3, "disagree": 0}, "on_each_pair's_order": {"agree": 2, "disagree": 0, "too_close_to_tell": 1}, "mean_difference": -0.477, "mean_absolute_difference_as_percent_of_the_mean_size": 10.4, "mean_absolute_difference_in_changes_between_members_as_percent_of_their_mean_size": 75.0}, "B2GP-PLYP-D3(BJ) against ωB97M-V": {"on_each_member's_sign": {"agree": 3, "disagree": 0}, "on_each_pair's_order": {"agree": 2, "disagree": 0, "too_close_to_tell": 1}, "mean_difference": -0.46, "mean_absolute_difference_as_percent_of_the_mean_size": 10.0, "mean_absolute_difference_in_changes_between_members_as_percent_of_their_mean_size": 100.0}, "CCSD(T) against ωB97M-V": {"on_each_member's_sign": {"agree": 3, "disagree": 0}, "on_each_pair's_order": {"agree": 2, "disagree": 0, "too_close_to_tell": 1}, "mean_difference": -0.24, "mean_absolute_difference_as_percent_of_the_mean_size": 5.2, "mean_absolute_difference_in_changes_between_members_as_percent_of_their_mean_size": 65.0}}}, {"quantity": "the peak of the total cross section for ionisation by electrons, in Å²", "methods_and_checks": ["The binary-encounter-Bethe (BEB) model, on PySCF's Hartree–Fock orbitals with its threshold moved to DFT's ionisation energy, or on G₀W₀'s levels from ωB97X-D3(BJ). Both have core potentials beyond Ne. On 1 measured peak cross section of a transition metal's compound, BEB on Hartree–Fock's levels is off by 0.30 Å² (2.0%), but that is too few to judge."], "members": [{"member": "RuOF4 (X = F)", "BEB on Hartree–Fock's levels": 8.31, "BEB on G₀W₀'s levels": 10.4}, {"member": "RuOCl4 (X = Cl)", "BEB on Hartree–Fock's levels": 16.5, "BEB on G₀W₀'s levels": 19.7}, {"member": "RuOBr4 (X = Br)", "BEB on Hartree–Fock's levels": 19.8, "BEB on G₀W₀'s levels": 23.5}], "agreement": {"BEB on G₀W₀'s levels against BEB on Hartree–Fock's levels": {"on_each_member's_sign": {"agree": 3, "disagree": 0}, "on_each_pair's_order": {"agree": 3, "disagree": 0}, "mean_difference": 3.0, "mean_absolute_difference_as_percent_of_the_mean_size": 20.2, "mean_absolute_difference_in_changes_between_members_as_percent_of_their_mean_size": 14.0}}}, {"quantity": "the mean static electronic polarisability, in Å³", "methods_and_checks": ["ωB97M-V without its VV10 term, in PySCF, with all electrons in x2c-TZVPPall and diffuse functions. The polarisability is the electronic part alone, from the dipole in small static fields. The check that follows covers only the members that are marked as within it. On 16 measured polarisabilities (of hydrides, halides, three metallocenes and OsO4), ωB97M-V is off by a mean of 0.31 Å³ (3.6%), which passes the limit of 6% that was set beforehand, as do its trends."], "members": [{"member": "RuOF4 (X = F)", "ωB97M-V": 6.73}, {"member": "RuOCl4 (X = Cl)", "ωB97M-V": 15.6}, {"member": "RuOBr4 (X = Br)", "ωB97M-V": 20.1}]}]}